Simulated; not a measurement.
{"formula": "C17H17ClO4", "space_group": "P-1", "property": "orbital make-up of the electronic states", "method": {"name": "r²SCAN+rVV10, with Löwdin's projections of the states", "program": "our DFT code", "known_error": "In our tests on 61 crystals, our DFT code and VASP agreed within 0.05 eV on a centre and 1 point on a share nine times in ten, but another choice of orbitals often changes a share by 10 to 60% of itself, and typically moves a centre by 0.1 eV, or by 0.3 for an early metal's d and 0.7 for a metal's p."}, "notes": ["Our DFT code projects the states on free atoms' orbitals, made orthogonal by Löwdin's method, and our own script averages over energy, so counts and shares are approximate.", "A shell's centre is the mean energy of the middle 80% of its filled states, over all its element's atoms, and its marks are the means around their 10% and 90% points. Its count includes its share of the bonds, so a formally empty shell has one too.", "What a shell has below the lowest energy that is counted, as in the 2s bands of N, O and F, is left out, so its count can be short.", "Energies are from the valence-band top, and states are counted down to −12 eV. A shell may have gaps between its marks, so its centre is a mean and needn't be a level. Weight in a distant band can pull a mark far out, and the centre too.", "The shares of the highest filled and the lowest empty state are means over any states that are degenerate with them. Those within 0.3 eV can differ, since a flatter band nearby can outweigh that state.", "The rest of the states lies in shells that aren't named, such as most elements' outer s, or in no orbital, as between the atoms.", "The remaining notes are on the crystal's structure and ground state.", "In a crystal of molecules, the gap in r²SCAN+rVV10 was typically 35 to 45% narrower than by G₀W₀ in our tests."], "values": {"filled_shells": {"C 2p": {"electrons_per_atom": 2.7, "centre_eV": -5.22, "lower_mark_eV": -9.2, "upper_mark_eV": -1.4}, "H 1s": {"electrons_per_atom": 0.6, "centre_eV": -5.57, "lower_mark_eV": -9.6, "upper_mark_eV": -3.1}, "O 2p": {"electrons_per_atom": 4.4, "centre_eV": -4.89, "lower_mark_eV": -8.7, "upper_mark_eV": -1.8}, "Cl 3p": {"electrons_per_atom": 5.1, "centre_eV": -3.63, "lower_mark_eV": -6.8, "upper_mark_eV": -2.0}}, "shares_within_0.3_eV_of_the_valence_band_top_percent": {"C 2p": 72, "O 2p": 22, "H 1s": 3, "Cl 3p": 2, "the rest": 1}, "shares_within_0.3_eV_of_the_conduction_band_bottom_percent": {"C 2p": 73, "O 2p": 19, "H 1s": 5, "the rest": 3}, "shares_of_the_highest_filled_state_percent": {"C 2p": 74, "O 2p": 21, "H 1s": 3, "Cl 3p": 1, "the rest": 1}, "shares_of_the_lowest_empty_state_percent": {"C 2p": 71, "O 2p": 21, "H 1s": 5, "the rest": 3}}, "structure": {"cell": {"a": 6.717, "b": 8.732, "c": 12.561, "alpha": 91.7, "beta": 100.66, "gamma": 96.01}, "sites": [["C", "2i", 0.0159, 0.1178, 0.3546], ["C", "2i", 0.0129, 0.8265, 0.0495], ["C", "2i", 0.0271, 0.7125, 0.9725], ["C", "2i", 0.0175, -0.0009, 0.275], ["C", "2i", 0.085, 0.4995, 0.8133], ["C", "2i", 0.1504, 0.901, 0.5839], ["C", "2i", 0.1714, 0.2447, 0.3708], ["C", "2i", 0.1807, 0.3737, 0.4535], ["C", "2i", 0.1701, 0.0032, 0.2118], ["C", "2i", 0.1744, 0.8723, 0.135], ["C", "2i", 0.2043, 0.6397, 0.9819], ["C", "2i", 0.3147, 0.2467, 0.3037], ["C", "2i", 0.318, 0.1305, 0.2242], ["C", "2i", 0.3127, 0.8134, 0.4468], ["C", "2i", 0.3484, 0.7945, 0.1445], ["C", "2i", 0.3643, 0.6789, 0.0699], ["C", "2i", 0.4714, 0.1502, 0.1517], ["H", "2i", 0.0424, 0.4312, 0.4374], ["H", "2i", 0.0633, 0.5429, 0.1683], ["H", "2i", 0.072, 0.6036, 0.7673], ["H", "2i", 0.0999, 0.3194, 0.0936], ["H", "2i", 0.1253, 0.1174, 0.9584], ["H", "2i", 0.1371, 0.4096, 0.7671], ["H", "2i", 0.1909, 0.3307, 0.5348], ["H", "2i", 0.2173, 0.1053, 0.6903], ["H", "2i", 0.3109, 0.4582, 0.453], ["H", "2i", 0.3415, 0.9314, 0.4238], ["H", "2i", 0.2663, 0.7348, 0.3756], ["H", "2i", 0.3735, 0.8549, 0.8035], ["H", "2i", 0.4408, 0.0624, 0.0859], ["H", "2i", 0.4713, 0.264, 0.118], ["H", "2i", 0.4491, 0.7816, 0.4987], ["H", "2i", 0.4745, 0.8272, 0.2113], ["H", "2i", 0.4997, 0.6195, 0.0772], ["O", "2i", 0.1221, 0.1243, 0.7407], ["O", "2i", 0.1443, 0.7971, 0.5038], ["O", "2i", 0.2352, 0.5304, 0.9096], ["O", "2i", 0.2904, 0.0081, 0.6038], ["Cl", "2i", 0.5047, 0.4034, 0.3148]], "relaxed_in": "r²SCAN+rVV10", "starting_structure": "a measured one from the Crystallography Open Database"}, "ground_state": {"method": "r²SCAN+rVV10", "program": "our DFT code", "energy_above_hull_meV_per_atom": 198, "magnetic_order": "none"}, "notes_on_the_results": {"notes": ["The remaining notes are on the crystal's structure and ground state.", "Its volume ends 6% smaller and its cell's b ends 9% shorter than in the measured structure from which it began. The calculation leaves out thermal and zero-point expansion."]}, "run_times": {"this_property": ["Our DFT code, r²SCAN+rVV10 single point with density of states (78 atoms, 36 k-points, 315-point k-mesh for the density of states): 2.8 min on 16 vCPUs (AMD EPYC)."]}}